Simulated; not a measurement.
{"formula": "In2Mo3O12", "space_group": "Pbcn", "property": "surface energy and band edges", "of": {"face": "(1 0 0)", "termination": "O, with O at 0.81 Å and MoO at 1.24 Å beneath it as cut"}, "method": {"name": "r²SCAN on a slab, with HSE06 for the band edges that are marked so", "program": "dft", "known_error": "In our tests on ten faces, ionisation energies were on average 0.4 eV off in HSE06 and 0.8 in r²SCAN, and up to 1.1 and 1.7 too low (MgO), and seven faces' affinities 0.3 and 0.4 eV off on average, and up to 0.9 and 1.2; the surface energy is untested."}, "notes": ["The band edges are the crystal's own, and leave out the face's states in the gap.", "The cut breaks 4.2 In–O (2.12 Å) bonds per nm², for the two new faces together.", "The slab is bare and stoichiometric. A learned potential (PET-OMat) chose its cut and starting positions, from which r²SCAN relaxed it, with its middle held. A reconstruction may have been missed.", "The remaining notes are on the crystal's structure and ground state.", "In a wide-gap oxide of Ti, V, Nb, Ta, Mo or W, the gap in r²SCAN is typically 0 to 15% below the measured edge of absorption, by our tests."], "values": {"surface_energy_J_per_m2": 0.38, "ionisation_energy_eV": 8.75, "electron_affinity_eV": 4.3, "ionisation_energy_hse06_eV": 9.52, "electron_affinity_hse06_eV": 4.02, "gap_at_face_eV": 4.05, "filled_surface_states_above_valence_top_eV": 0.39, "tensile_surface_stress_averaged_over_directions_N_per_m": 0.6, "outer_atoms_move_out_from_slab_middle_A": {"O": -0.11}}, "structure": {"cell": {"a": 13.344, "b": 9.674, "c": 9.767}, "sites": [["In", "8d", 0.1193, 0.2492, 0.0373], ["Mo", "4c", 0, 0.9751, 0.25], ["Mo", "8d", 0.1456, 0.3998, 0.3789], ["O", "8d", 0.028, 0.3271, 0.4162], ["O", "8d", 0.0564, 0.1285, 0.8763], ["O", "8d", 0.0926, 0.0811, 0.1754], ["O", "8d", 0.141, 0.4198, 0.9033], ["O", "8d", 0.1755, 0.3666, 0.206], ["O", "8d", 0.2363, 0.3264, 0.4879]], "relaxed_in": "r²SCAN", "starting_structure": "a calculated one from the Materials Cloud three-dimensional crystals database, as copied in the data set Massive Atomic Diversity", "slab": {"atoms": 136, "thickness_A": 26.7, "surface_cell": {"a": 9.67, "b": 9.77, "gamma": 90.0}}}, "ground_state": {"method": "r²SCAN", "program": "dft", "energy_above_hull_meV_per_atom": 0, "magnetic_order": "none"}, "run_times": {"this_property": ["The learned potential PET-OMat, first guess at the structure, which DFT may not use (68 atoms): 19 s on 4 vCPUs (Intel Xeon).", "The learned potential PET-OMat, screening and relaxations of candidate slabs, 6 runs: from 8 s (at most 128 atoms) to 21 min (at most 200 atoms, 8 faces) on 16 vCPUs, summing to 40 min.", "r²SCAN relaxation in a fixed cell, 5 runs (4 k-points, cell with vacuum): from 41 s (68 atoms, 6 steps) to 5.1 min (136 atoms, 12 steps) on 16 vCPUs (AMD EPYC), summing to 17 min.", "r²SCAN single point, 10 runs: from 20 s (68 atoms, 18 k-points) to 3.5 min (204 atoms, 6 k-points, cell with vacuum) on 16 vCPUs (AMD EPYC), summing to 13 min.", "r²SCAN single point with band energies, 3 runs: from 20 s (68 atoms, 8 k-points, bands at 1 k-point) to 5.5 min (204 atoms, 6 k-points, bands at 14 k-points, cell with vacuum) on 16 vCPUs (AMD EPYC), summing to 9.3 min.", "r²SCAN single point with band energies (68 atoms, 4 k-points, bands at 1 k-point): 34 s on 4 vCPUs (AMD EPYC).", "HSE06 single point with band energies (68 atoms, 4 k-points, bands at 1 k-point): 49 s on 32 vCPUs (AMD EPYC).", "HSE06 single point (68 atoms, 4 k-points, cell with vacuum): 47 min on 16 vCPUs (AMD EPYC).", "HSE06 single point (136 atoms, 2 k-points, cell with vacuum): 2.0 h on 32 vCPUs (Intel Xeon).", "Together these used 99 vCPU-hours.", "These runs were for 3 cuts of its faces together."]}}